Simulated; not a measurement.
{"material": "amorphous SiO₂/largely crystalline HfO₂ with an oxide layer of 75% Lu and 25% La", "family": "dipole layers between amorphous silica and largely crystalline hafnia", "design": {"dopant": "La", "codopant": "Lu", "share": 75}, "added_cations_1e14_per_cm2": {"La": 1.81, "Lu": 5.44}, "method": "Learned potentials made this structure. NEP89 quenched the two films, and PET-MAD relaxed them, and then, with every mass set to 25 u, melted the middle of the stack at 5000 K, held it at 3200 K for 4.5 ps, cooled it to 1400 K in 9 ps and then to 100 K, and relaxed it. r²SCAN at 500 eV (PAW, Γ point, dipole correction) then relaxed it for up to 12 steps, towards 0.12 eV/Å. Atoms tagged 0 stayed where the potentials put them, and those tagged 2 moved as one body. The undoped stacks' and crystalline oxides' values were calculated beforehand in the DFT code, with the same PAW files. A threshold shift is the vacuum step of a blank, which is the same stack with a layer of HfO₂, less this stack's.", "check_against_measurements": "This method missed its check: for six elements, differences between mean shifts were 0.32 V off, where 0.25 was allowed and predicting no change gives 0.44. That supports a large change's direction, and not its size. The other quantities are unchecked. No measured shift was compared for Lu.", "limits": "There is no silicon channel, gate metal or fixed charge, and the layer was put at the interface by hand. The potentials have no explicit long-range electrostatics. PET-MAD's energies favour large dipoles more than r²SCAN's do, so it probably exaggerates differences between layers. The slab's free faces can set its gap. The melt's height is fixed by an assumed volume for each oxide, which the added thickness mostly repeats.", "note": "This is one small glass. Its step scatters from glass to glass by 0.6 to 1.2 V, depending on the layer, so only the mean of many is a prediction. A state's shares are as the DFT code divides it among the atoms, and another division would give other shares.", "zero_of_the_shifts": "The blank only adds HfO₂ to HfO₂, which should shift nothing, yet its vacuum step lies 0.26 ± 0.05 V from that of the stack with no layer, for an unknown cause. So the zero of these shifts is unsure by about that much, and those from the blank were mostly more negative than the measured ones.", "threshold_shift_of_all_cells_V": {"mean": -0.294, "standard_error": 0.073, "cells": 128, "mean_from_the_stack_with_no_layer": -0.029}, "r2SCAN": {"vacuum_step_hafnia_less_silica_eV": -0.862, "slab_gap_eV": 3.645, "highest_filled_state_shares": {"Si": 0.02, "O": 0.89, "Hf": 0.0, "Lu": 0.06, "La": 0.03}, "lowest_empty_state_shares": {"Si": 0.35, "O": 0.6, "Hf": 0.0, "Lu": 0.03, "La": 0.01}, "threshold_shift_V": -1.54, "largest_force_left_eV_per_angstrom": 0.086, "dopants": {"La": {"effective_coordination_number": 4.87, "oxygen_bond_angstrom": 2.362, "share_of_its_oxygens_on_Si": 0.36, "share_of_its_oxygens_on_Hf": 0.55}, "Lu": {"effective_coordination_number": 4.71, "oxygen_bond_angstrom": 2.151, "share_of_its_oxygens_on_Si": 0.63, "share_of_its_oxygens_on_Hf": 0.44}}, "Si_O_Si_bridges": 39, "oxygens_on_one_Si": 17, "O_O_bonds": 0}, "structure_from_the_learned_potentials": {"cell_angstrom": [10.5, 10.5, 29.0], "elements": "Si O O O O O Si Si Si O O Si O O O O Si O Si O O Si Si O O O Si O O Si O O Si Si O Si O Si O O Si Si Si O O O O O Si O O O O O O O O O Si O O O Si O Si O Si O O O Si O Hf Hf Hf O O O O O O O O O O O O Hf Hf Hf O O Hf Hf Hf O Hf Hf O Hf Hf O O O O O Hf O O O Hf Hf O Hf O O O Hf O Hf O O O O O O O O Hf O O O O O O Hf Hf Hf O Hf O O O O O O Lu O O Lu O O O La O O Lu O Lu O La O Lu Lu", "tags": "11100010111010010101100000010100011110001100100101010010101101101001010122221122211221111112112221212121112211112111221221111222221221212221112211111111111111111111", "positions_angstrom": [[8.873, 6.341, 13.219], [9.11, 5.55, 9.689], [3.252, 2.095, 10.439], [1.648, 9.165, 5.497], [3.771, 7.743, 5.119], [7.476, 1.032, 5.76], [3.116, 1.442, 11.972], [8.667, 5.42, 8.173], [6.493, 4.91, 14.388], [0.979, 4.61, 18.159], [7.342, 5.775, 13.313], [5.131, 8.196, 5.906], [9.489, 2.472, 15.75], [7.151, 5.95, 8.053], [3.136, 3.356, 7.062], [6.854, 0.914, 12.775], [9.757, 3.975, 6.151], [1.156, 3.917, 14.343], [4.71, 3.02, 7.034], [3.982, 4.498, 10.517], [1.784, 4.366, 9.163], [0.182, 9.459, 6.113], [2.316, 7.725, 5.816], [6.136, 0.165, 7.782], [9.752, 8.157, 5.776], [8.655, 4.036, 7.34], [6.038, 0.501, 6.223], [3.432, 2.429, 13.17], [9.465, 2.635, 5.346], [2.352, 4.722, 10.62], [4.958, 1.707, 6.096], [1.26, 6.576, 5.396], [10.224, 6.617, 5.961], [2.331, 7.771, 10.861], [4.359, 0.368, 11.901], [4.544, 3.02, 10.095], [7.251, 3.442, 14.428], [5.891, 5.716, 7.064], [1.317, 1.88, 8.364], [0.708, 3.971, 6.868], [6.916, 9.977, 8.996], [4.721, 8.546, 16.707], [0.189, 0.71, 8.523], [9.818, 6.382, 7.532], [9.553, 0.11, 12.56], [0.458, 9.828, 7.689], [9.933, 0.17, 5.397], [5.772, 2.5, 11.006], [9.016, 1.282, 6.114], [1.58, 3.902, 11.766], [6.062, 6.858, 5.89], [10.313, 0.718, 10.106], [9.345, 1.273, 7.734], [4.539, 5.926, 7.956], [3.592, 7.763, 9.754], [2.402, 7.455, 7.426], [8.058, 8.926, 8.991], [9.585, 5.311, 5.223], [0.427, 3.882, 12.896], [1.009, 8.477, 10.294], [4.741, 8.423, 7.477], [6.432, 10.466, 10.409], [5.818, 0.992, 11.605], [5.104, 2.772, 8.579], [0.08, 0.975, 11.728], [5.697, 9.625, 5.4], [1.774, 3.389, 7.933], [8.991, 7.305, 11.902], [5.662, 4.224, 6.465], [1.876, 6.199, 10.893], [3.788, 7.325, 8.232], [6.701, 5.22, 16.01], [4.444, 4.486, 23.441], [7.945, 9.738, 23.459], [6.194, 1.822, 22.344], [7.944, 0.706, 22.067], [2.761, 7.309, 20.207], [8.024, 9.996, 17.986], [6.196, 8.444, 23.828], [4.446, 3.233, 21.856], [7.948, 8.488, 21.874], [2.674, 5.165, 16.386], [0.611, 9.858, 17.956], [6.192, 5.633, 23.874], [6.191, 0.387, 23.88], [6.146, 9.88, 19.78], [3.64, 8.504, 15.561], [2.73, 5.829, 18.263], [4.423, 8.696, 19.791], [0.648, 3.55, 16.387], [6.228, 7.302, 20.07], [4.444, 0.706, 22.059], [9.781, 5.926, 18.485], [0.983, 3.312, 19.77], [4.444, 9.74, 23.456], [0.944, 0.707, 22.06], [0.944, 4.487, 23.446], [8.115, 3.316, 19.834], [4.447, 8.485, 21.872], [7.822, 3.488, 16.518], [7.943, 4.486, 23.444], [2.625, 4.548, 19.907], [2.694, 0.39, 23.877], [6.24, 2.346, 20.096], [4.842, 9.98, 17.472], [0.964, 7.117, 18.273], [2.696, 7.076, 22.353], [9.691, 3.194, 23.82], [9.729, 1.983, 20.253], [9.498, 4.877, 16.709], [4.267, 3.291, 19.74], [0.987, 8.607, 19.666], [9.697, 8.446, 23.83], [7.915, 8.642, 19.708], [7.568, 4.628, 18.458], [10.145, 2.471, 12.485], [7.945, 5.961, 22.061], [9.694, 1.824, 22.348], [4.902, 5.168, 14.113], [9.696, 7.077, 22.354], [2.696, 5.634, 23.874], [8.258, 7.323, 18.071], [9.662, 9.789, 20.059], [9.669, 7.281, 20.206], [2.598, 2.058, 20.207], [2.696, 3.194, 23.812], [0.94, 3.234, 21.862], [9.696, 0.389, 23.881], [2.694, 1.823, 22.342], [7.944, 3.234, 21.859], [2.756, 9.756, 19.549], [9.694, 5.634, 23.874], [0.946, 5.959, 22.06], [9.747, 4.547, 19.977], [0.945, 8.484, 21.872], [6.226, 0.98, 18.203], [0.944, 9.741, 23.455], [6.195, 7.076, 22.352], [6.193, 3.192, 23.813], [9.681, 0.623, 18.583], [4.655, 4.892, 18.554], [4.23, 7.535, 17.983], [4.446, 5.959, 22.056], [2.694, 8.446, 23.826], [2.88, 8.069, 12.316], [9.87, 5.086, 12.973], [6.228, 6.214, 17.94], [6.428, 2.017, 16.538], [6.19, 7.942, 16.418], [9.674, 7.565, 9.953], [5.769, 8.29, 13.355], [8.158, 10.177, 14.947], [8.972, 7.344, 14.499], [2.599, 0.656, 17.548], [1.651, 0.762, 12.011], [2.346, 2.409, 16.139], [8.478, 1.541, 14.022], [4.427, 1.911, 18.336], [4.103, 7.388, 13.81], [0.587, 2.124, 18.074], [7.653, 9.088, 12.869], [8.176, 2.08, 18.252], [3.332, 3.727, 14.798], [8.222, 8.522, 16.156]]}, "structure_after_r2SCAN": {"cell_angstrom": [10.5, 10.5, 29.0], "elements": "Si O O O O O Si Si Si O O Si O O O O Si O Si O O Si Si O O O Si O O Si O O Si Si O Si O Si O O Si Si Si O O O O O Si O O O O O O O O O Si O O O Si O Si O Si O O O Si O Hf Hf Hf O O O O O O O O O O O O Hf Hf Hf O O Hf Hf Hf O Hf Hf O Hf Hf O O O O O Hf O O O Hf Hf O Hf O O O Hf O Hf O O O O O O O O Hf O O O O O O Hf Hf Hf O Hf O O O O O O Lu O O Lu O O O La O O Lu O Lu O La O Lu Lu", "tags": "11100010111010010101100000010100011110001100100101010010101101101001010122221122211221111112112221212121112211112111221221111222221221212221112211111111111111111111", "positions_angstrom": [[9.023, 5.92, 13.128], [9.118, 5.475, 9.682], [3.318, 1.693, 10.312], [1.648, 9.165, 5.497], [3.771, 7.743, 5.119], [7.476, 1.032, 5.76], [3.128, 1.003, 11.825], [8.667, 5.42, 8.173], [6.666, 4.346, 14.227], [1.304, 3.923, 17.858], [7.529, 5.279, 13.222], [5.131, 8.196, 5.906], [9.6, 1.737, 15.61], [7.151, 5.95, 8.053], [3.136, 3.356, 7.062], [6.773, 0.387, 12.762], [9.757, 3.975, 6.151], [1.258, 3.406, 14.265], [4.71, 3.02, 7.034], [4.081, 4.112, 10.634], [1.897, 4.379, 9.184], [0.182, 9.459, 6.113], [2.316, 7.725, 5.816], [6.136, 0.165, 7.782], [9.752, 8.157, 5.776], [8.655, 4.036, 7.34], [6.038, 0.501, 6.223], [3.463, 1.995, 13.006], [9.465, 2.635, 5.346], [2.492, 4.461, 10.691], [4.958, 1.707, 6.096], [1.26, 6.576, 5.396], [10.224, 6.617, 5.961], [2.456, 7.527, 11.002], [4.351, -0.085, 11.761], [4.597, 2.677, 10.106], [7.454, 2.887, 14.264], [5.891, 5.716, 7.064], [1.317, 1.88, 8.364], [0.708, 3.971, 6.868], [6.927, 9.802, 8.878], [4.957, 7.917, 16.572], [0.189, 0.71, 8.523], [9.818, 6.382, 7.532], [9.531, -0.362, 12.393], [0.458, 9.828, 7.689], [9.933, 0.17, 5.397], [5.838, 2.059, 10.939], [9.016, 1.282, 6.114], [1.595, 3.501, 11.619], [6.062, 6.858, 5.89], [10.311, 0.539, 10.066], [9.345, 1.273, 7.734], [4.539, 5.926, 7.956], [3.612, 7.636, 9.79], [2.402, 7.455, 7.426], [8.12, 8.824, 8.76], [9.585, 5.311, 5.223], [0.518, 3.446, 12.818], [1.071, 7.983, 10.346], [4.741, 8.423, 7.477], [6.447, 10.047, 10.351], [5.812, 0.553, 11.536], [5.104, 2.772, 8.579], [0.084, 0.587, 11.688], [5.697, 9.625, 5.4], [1.774, 3.389, 7.933], [9.011, 7.003, 11.9], [5.662, 4.224, 6.465], [2.38, 5.902, 11.342], [3.788, 7.325, 8.232], [6.854, 4.593, 15.861], [4.695, 3.764, 23.254], [8.195, 9.016, 23.272], [6.445, 1.099, 22.157], [8.195, -0.016, 21.88], [3.015, 6.625, 20.014], [8.266, 9.325, 17.86], [6.446, 7.722, 23.641], [4.696, 2.511, 21.669], [8.199, 7.766, 21.686], [3.174, 4.887, 16.121], [0.856, 9.182, 17.789], [6.443, 4.911, 23.686], [6.442, -0.335, 23.693], [6.423, 9.204, 19.665], [3.777, 8.056, 15.526], [3.012, 5.193, 18.066], [4.693, 8.051, 19.626], [0.725, 2.765, 16.219], [6.48, 6.612, 19.897], [4.695, -0.017, 21.872], [10.073, 5.267, 18.285], [1.254, 2.627, 19.56], [4.694, 9.018, 23.269], [1.194, -0.015, 21.872], [1.195, 3.765, 23.259], [8.361, 2.633, 19.648], [4.697, 7.763, 21.685], [7.953, 2.856, 16.373], [8.193, 3.764, 23.257], [2.85, 3.864, 19.72], [2.945, -0.332, 23.69], [6.48, 1.639, 19.912], [5.13, 9.313, 17.39], [1.223, 6.452, 18.086], [2.946, 6.354, 22.166], [9.941, 2.472, 23.632], [9.982, 1.289, 20.078], [9.675, 4.144, 16.582], [4.493, 2.602, 19.562], [1.265, 7.933, 19.488], [9.948, 7.724, 23.642], [8.173, 7.938, 19.556], [7.702, 3.914, 18.303], [10.198, 2.044, 12.472], [8.196, 5.239, 21.874], [9.944, 1.102, 22.161], [5.092, 4.511, 13.901], [9.946, 6.355, 22.167], [2.947, 4.912, 23.687], [8.502, 6.627, 17.906], [9.927, 9.081, 19.911], [9.925, 6.56, 20.022], [2.837, 1.367, 20.03], [2.946, 2.472, 23.624], [1.19, 2.512, 21.675], [9.946, -0.333, 23.694], [2.945, 1.101, 22.155], [8.194, 2.512, 21.672], [3.01, 9.08, 19.345], [9.945, 4.912, 23.687], [1.196, 5.237, 21.873], [10.018, 3.842, 19.712], [1.195, 7.762, 21.685], [6.465, 0.327, 18.074], [1.195, 9.019, 23.268], [6.446, 6.354, 22.165], [6.444, 2.47, 23.626], [9.926, -0.069, 18.448], [4.888, 4.214, 18.396], [4.499, 6.894, 17.836], [4.696, 5.237, 21.868], [2.945, 7.724, 23.639], [2.883, 8.059, 12.431], [10.068, 4.728, 12.818], [6.442, 5.562, 17.779], [6.632, 1.346, 16.378], [6.401, 7.307, 16.215], [9.64, 7.486, 9.967], [5.625, 7.477, 13.254], [8.124, 9.543, 14.808], [9.202, 6.788, 14.472], [2.862, -0.064, 17.254], [1.661, 0.335, 11.889], [2.566, 1.854, 16.002], [8.499, 0.918, 13.915], [4.642, 1.224, 18.157], [3.878, 6.799, 13.779], [0.812, 1.41, 17.885], [7.385, 8.511, 12.858], [8.42, 1.398, 18.084], [3.499, 3.236, 14.696], [8.442, 7.94, 16.063]]}, "run_times": ["melt and quench of 2 cells with the learned potential PET-MAD, 64 runs (164 atoms): 2,063 to 4,478 s each on 4 vCPUs (AMD EPYC, Intel Xeon).", "r²SCAN relaxation, 128 runs (164 atoms): 134 to 1,118 s each on 16 vCPUs (AMD EPYC, Intel Xeon).", "HSE06 single point, 4 runs (164 atoms): 460 to 933 s each on 16 vCPUs (AMD EPYC, Intel Xeon)."]}